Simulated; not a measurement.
{"formula": "SrCaAgBi", "space_group": "F-43m", "property": "lattice thermal conductivity", "of": {"temperature_K": 300}, "method": {"name": "the phonons' Boltzmann equation with three-phonon, four-phonon and isotope scattering but none by electrons, and wave-like tunnelling between branches, on forces from r²SCAN+rVV10", "program": "The DFT code, phono3py 4.13 and FourPhonon 1.3, with our own scripts for the force constants", "known_error": "In our test of r²SCAN near 300 K on 7 crystals with such strongly damped phonons, it was typically a factor of 1.4 from the measured value, and mostly too low. None of those was a metal or a magnet, or held hydrogen."}, "notes": ["Sr and Ca are ordered here on sites with like surroundings, over which a real sample may mix them at random. The conductivity is the ordered model's. Scattering by disorder is left out, so the disordered alloy's may be several times lower, above all where it mixes unlike masses.", "The conductivity is a mean over directions, for the perfect lattice as it is at 0 K, whether or not that survives to this temperature.", "The force constants were fitted to the forces in 84 randomly displaced supercells, without the long-range forces of Born charges, for which the crystal's gap in r²SCAN+rVV10 is too narrow.", "The strongest bonds set the cubic forces' share, which says little of a loosely held atom.", "The carriers' medians are weighted by the heat that each mode carries, and that of the free path needn't be the product of the other two. These medians follow whichever modes still carry the heat, so more scattering can raise them.", "Branches are counted from the lowest at each wavevector.", "The phonons' mesh has 3,375 wavevectors, and a listed mode's share of the heat is that of all its equivalent wavevectors together. The modes nearest Γ also stand for the longer waves that the mesh misses, so their shares, and those of the lowest frequencies, depend on the mesh. The four-phonon rates are sampled at random, so the lifetime and share of a mode that is scattered mostly that way can be far off.", "Tunnelling between branches is in the conductivity, and is left out of the shares of the heat and of the medians.", "As calculated, the crystal has no gap, or one of under 0.1 eV. Heat that electrons carry, which is most of a good metal's, is left out, and so is their scattering of phonons.", "The heat capacity and the diffusivity too are the vibrations' alone.", "Wavevectors q are in the reciprocal axes of the conventional cell.", "The vibrations are calculated without spin–orbit coupling, which can shift them with such heavy atoms.", "The remaining notes are on the crystal's structure and ground state.", "The ground state's two gaps alone don't show whether spin–orbit coupling has inverted the bands."], "caution": "Some of these results are doubtful; see the notes after them.", "structure": {"cell": {"a": 7.789}, "sites": [["Sr", "4a", 0, 0, 0], ["Ca", "4b", 0.5, 0.5, 0.5], ["Ag", "4c", 0.25, 0.25, 0.25], ["Bi", "4d", 0.75, 0.75, 0.75]], "relaxed_in": "r²SCAN+rVV10", "starting_structure": "a calculated one from the Alexandria database"}, "values": {"conductivity_W_per_m_K": 1.0, "isotopically_pure_conductivity_W_per_m_K": 1.0, "conductivity_in_100_nm_grains_W_per_m_K": 0.78, "frequency_below_which_heat_is_carried_in_100_nm_grains_cm-1": {"50%": 34, "90%": 115}, "percent_of_heat_by_the_lowest_three_branches_in_100_nm_grains": 70, "lattice_thermal_diffusivity_mm2_per_s": 0.74, "isochoric_heat_capacity_MJ_per_m3_K": 1.38, "heat_carriers": {"median_free_path_nm": 20, "median_speed_km_per_s": 1.5, "median_lifetime_ps": 13, "percent_of_heat_capacity_that_carries_half_the_heat": 1.0}, "frequency_below_which_heat_is_carried_cm-1": {"50%": 30, "90%": 109}, "percent_of_heat_by_frequency_cm-1": {"0 to 20": 27, "20 to 40": 44, "40 to 60": 7, "60 to 80": 7, "80 to 100": 2, "100 to 120": 7, "120 to 140": 0, "over 140": 5}, "percent_of_heat_by_branch": {"1": 21, "2": 28, "3": 28, "4": 1, "5": 1, "6": 7, "7 to 12": 15}, "modes_that_carry_the_most_heat": [{"branch": 3, "at": "q = (2/15, 0, 0)", "equivalent_wavevectors": 6, "frequency_cm-1": 19, "speed_km_per_s": 3.2, "lifetime_ps": 74, "percent_of_heat": 8.6}, {"branch": 3, "at": "q = (1/5, 1/15, 1/15)", "equivalent_wavevectors": 24, "frequency_cm-1": 30, "speed_km_per_s": 2.8, "lifetime_ps": 17, "percent_of_heat": 4.6}, {"branch": 3, "at": "q = (2/15, 2/15, 0)", "equivalent_wavevectors": 12, "frequency_cm-1": 26, "speed_km_per_s": 3.0, "lifetime_ps": 25, "percent_of_heat": 4.1}, {"branch": 2, "at": "q = (2/15, 2/15, 0)", "equivalent_wavevectors": 12, "frequency_cm-1": 16, "speed_km_per_s": 1.7, "lifetime_ps": 70, "percent_of_heat": 4.0}, {"branch": 2, "at": "q = (1/5, 1/5, 1/15)", "equivalent_wavevectors": 24, "frequency_cm-1": 23, "speed_km_per_s": 1.4, "lifetime_ps": 58, "percent_of_heat": 3.6}, {"branch": 3, "at": "q = (1/15, 1/15, 1/15)", "equivalent_wavevectors": 8, "frequency_cm-1": 16, "speed_km_per_s": 3.1, "lifetime_ps": 19, "percent_of_heat": 3.0}, {"branch": 1, "at": "q = (1/15, 1/15, 1/15)", "equivalent_wavevectors": 8, "frequency_cm-1": 10, "speed_km_per_s": 1.9, "lifetime_ps": 42, "percent_of_heat": 2.5}, {"branch": 2, "at": "q = (1/15, 1/15, 1/15)", "equivalent_wavevectors": 8, "frequency_cm-1": 10, "speed_km_per_s": 1.9, "lifetime_ps": 42, "percent_of_heat": 2.5}], "heat_capacity_weighted_anharmonic_linewidth_percent_of_frequency": 5.3, "cubic_forces_at_classical_thermal_displacements_percent_of_harmonic": 24, "four_phonon_percent_of_heat_carrying_phonons_scattering": 18, "tunnelling_percent_of_conductivity": 9}, "ground_state": {"method": "r²SCAN+rVV10", "program": "dft", "energy_above_hull_meV_per_atom": 102, "magnetic_order": "none"}, "notes_on_the_results": {"notes": ["The conductivity would be 22% higher without four-phonon scattering, and 1% lower in the relaxation-time approximation.", "Our own correction for the longest sound waves, which phono3py's mesh samples poorly, gives 9% of the conductivity.", "The grains' walls are taken to scatter every phonon. The conductivity in grains includes 0.09 W/(m K) of tunnelling, which was calculated again with the walls' scattering added to the modes' widths.", "Tunnelling isn't calculated again for the mean values without four-phonon scattering and with one isotope of each element, but is held at 0.09 W/(m K).", "By the fitted force constants, the lowest optical mode at Γ is 58 cm⁻¹, with 71% of its kinetic energy on Ag and 27% on Bi; and the lowest mode of the waves that double the cell, at X, is 36 cm⁻¹, moving the atoms mostly across the wavevector, with 54% of its kinetic energy on Bi, 28% on Ag and 16% on Sr. Under 40 cm⁻¹ the fit can be off by tens of cm⁻¹, and can hide a weak instability. A mode can be low because its atoms are heavy, so these shares needn't show which atom is held most loosely.", "At 300 K its phonons are strongly damped. Heat then also shifts their frequencies, which is left out, and can change the value by a third or more.", "A separate calculation of its harmonic spectrum, by frozen waves, found no imaginary mode at its own wavevectors.", "The remaining notes are on the crystal's structure and ground state.", "In r²SCAN+rVV10, a gap as narrow as this crystal's is often half the real one, or less."]}, "run_times": {"this_property": ["Drawing of randomly displaced supercells: 1 s on 4 vCPUs (AMD EPYC).", "r²SCAN+rVV10 single point, 88 runs: from 11 s (16 atoms, 45 k-points) to 65 s (32 atoms, 4×4×4 k-mesh) on 16 vCPUs (AMD EPYC), summing to 35 min.", "phono3py and FourPhonon, phonon Boltzmann transport with three-phonon scattering and randomly sampled four-phonon processes, after a fit of force constants to given forces (4 atoms, 3,375 three-phonon q-points): 92 s on 16 vCPUs (AMD EPYC).", "Together these used 9.7 vCPU-hours."]}}